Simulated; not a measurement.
{"formula": "Ba2MnRuO6", "space_group": "C2/m", "property": "relaxed structure and formation energy", "method": {"name": "r²SCAN+U (U = 1.7 eV on Mn)", "program": "dft", "known_error": "On oxides and halides with a U in our tests, it missed measured formation enthalpies by 0.03 eV per atom and volumes by 1% on average. Its competing phases and elements may have used any of our builds. Put on one zero, their energies agreed within 0.13 meV per atom in nine of ten, but about one magnetic run in fifty ended in another state."}, "notes": ["DFT took every step of the relaxation. No distortion of lower symmetry was looked for, except any that an order of spins or orbitals brings, so the crystal may be unstable against one.", "The hull is built from a list of measured and predicted phases of these elements, in the same method. Most of those were relaxed by a learned potential and then loosely by DFT, which in a few left the potential's cell as it was.", "The energies of the metals with a U, and of O₂, F₂ and Cl₂, each have a shift that is fitted to measured formation enthalpies.", "A label such as Ba1 counts that element's sites, in the structure's order.", "The formation energy is relative to bcc Ba, Mn's fitted energy, hcp Ru and O₂'s fitted energy.", "Our list of phases has no other structure of this formula, so none was compared.", "The calculation leaves out spin–orbit coupling, which is strong on Ru, and can change or remove the moments, and with them the order and any gap.", "r²SCAN+U can choose the wrong magnetic order, or give one to a crystal that really has none."], "caution": "Some of these results are doubtful; see the notes after them.", "structure": {"cell": {"a": 9.968, "b": 5.705, "c": 14.083, "beta": 92.29}, "sites": [["Ba", "4i", -0.0023, 0, 0.2495], ["Ba", "4i", 0.3301, 0, 0.0909], ["Ba", "4i", 0.3328, 0, 0.4069], ["Mn", "2a", 0, 0, 0], ["Mn", "4i", 0.336, 0, 0.6524], ["Ru", "2c", 0, 0, 0.5], ["Ru", "4i", 0.3353, 0, 0.8423], ["O", "4i", 0.1682, 0, 0.5802], ["O", "4i", 0.1844, 0, 0.9208], ["O", "4i", 0.4805, 0, 0.744], ["O", "8j", 0.0737, 0.2452, 0.0831], ["O", "8j", 0.0785, 0.2411, 0.4209], ["O", "8j", 0.2428, 0.2716, 0.2452]], "relaxed_in": "r²SCAN+U (U = 1.7 eV on Mn)", "before_relaxation": {"source": "a calculated one from the Materials Project", "space_group": "C2/m", "cell": {"a": 10.135, "b": 5.848, "c": 14.394, "beta": 91.6}, "sites": [["Ba", "4i", 0.0005, 0, 0.2515], ["Ba", "4i", 0.333, 0, 0.0928], ["Ba", "4i", 0.3333, 0, 0.4081], ["Mn", "2a", 0, 0, 0], ["Mn", "4i", 0.3344, 0, 0.6529], ["Ru", "2c", 0, 0, 0.5], ["Ru", "4i", 0.3324, 0, 0.8431], ["O", "4i", 0.1667, 0, 0.5813], ["O", "4i", 0.1817, 0, 0.9199], ["O", "4i", 0.4787, 0, 0.7451], ["O", "8j", 0.0757, 0.2531, 0.0876], ["O", "8j", 0.0793, 0.2401, 0.4213], ["O", "8j", 0.2443, 0.271, 0.2453]]}}, "values": {"formation_energy_eV_per_atom": -2.338, "energy_above_hull_meV_per_atom": 0, "band_gap_eV": 0.34, "gap_is_direct": false, "least_direct_gap_eV": 0.38, "density_g_per_cm3": 6.56, "volume_Å3_per_atom": 13.34, "magnetic_order": "ferrimagnetic", "kind_of_order_is_decided_in_this_method": true, "net_moment_μB_per_formula_unit": 1.0, "dimensions_of_bonding": 3, "is_polar": false, "nearest_neighbours_Å": {"Mn–O": 1.9, "Ru–O": 1.9, "Ba–O": 2.75}, "neighbours": {"Ba1, Ba2 and Ba3": "12 O at 2.75 to 3.04 Å", "Mn1": "6 O (4 at 1.95 and 2 at 2.19 Å) [MnO₆ octahedron, uneven bonds]", "Mn2": "6 O at 1.90 to 2.12 Å [MnO₆ octahedron, uneven bonds, angles 76 to 96°]", "Ru1 and Ru2": "6 O at 1.90 to 2.04 Å [RuO₆ octahedron, angles 81 to 94°]", "O1, O3, O4, O5 and O6": "1 Mn at 1.90 to 2.12 Å, 1 Ru at 1.94 to 2.04 Å (Mn–O–Ru 82 to 177°) and 4 Ba at 2.83 to 3.04 Å", "O2": "1 Ru at 1.90 Å, 1 Mn at 2.19 Å (Ru–O–Mn 175°) and 4 Ba (1 at 2.75, 2 at 2.86 and 1 at 2.95 Å)"}, "shortest_distances_of_other_pairs_Å": {"Mn–Ru": 2.67, "Ba–Mn": 3.4, "Ba–Ru": 3.43, "Ba–Ba": 3.93}, "lowest_mixture_of_other_formulas": [{"formula": "BaMnO3", "space_group": "P6_3/mmc", "share_of_atoms": 0.5, "formation_energy_eV_per_atom": -2.539, "structure_is_from": "the Materials Project"}, {"formula": "BaRuO3", "space_group": "R-3m", "share_of_atoms": 0.5, "formation_energy_eV_per_atom": -2.131, "structure_is_from": "the Materials Project"}], "energy_above_that_mixture_meV_per_atom": -3, "lower_form_from_a_second_start": {"space_group": "Cm", "cell": {"a": 9.919, "b": 5.757, "c": 14.129, "beta": 90.42}, "sites": [["Ba", "2a", 0, 0, 0], ["Ba", "2a", 0.0017, 0, 0.6877], ["Ba", "2a", 0.331, 0, 0.1848], ["Ba", "2a", 0.335, 0, 0.5071], ["Ba", "2a", 0.6657, 0, 0.3409], ["Ba", "2a", 0.6705, 0, 0.8437], ["Mn", "2a", 0.3358, 0, 0.941], ["Mn", "2a", 0.67, 0, 0.5949], ["Mn", "2a", 0.9983, 0, 0.247], ["Ru", "2a", 0.0012, 0, 0.4344], ["Ru", "2a", 0.3392, 0, 0.7529], ["Ru", "2a", 0.6644, 0, 0.094], ["O", "2a", 0.1459, 0, 0.3326], ["O", "2a", 0.192, 0, 0.8538], ["O", "2a", 0.4921, 0, 0.6724], ["O", "2a", 0.4983, 0, 0.0164], ["O", "2a", 0.8279, 0, 0.1744], ["O", "2a", 0.8408, 0, 0.5062], ["O", "4b", 0.0789, 0.2482, 0.1732], ["O", "4b", 0.0858, 0.2443, 0.5019], ["O", "4b", 0.2439, 0.2618, 0.0169], ["O", "4b", 0.2493, 0.2404, 0.6815], ["O", "4b", 0.4166, 0.2293, 0.8428], ["O", "4b", 0.4253, 0.2803, 0.3344]]}}, "notes_on_the_results": {"notes": ["Through its 12 O, Ba1 shares faces with 6 Ba, 4 Mn and 4 Ru, and corners with 12 Ba. Through its 12 O, Ba2 shares faces with 7 Ba, 3 Mn and 4 Ru, and corners with 9 Ba and 3 Mn. Through its 12 O, Ba3 shares faces with 7 Ba, 4 Mn and 3 Ru, and corners with 9 Ba and 3 Ru. Through its 6 O, Mn1 shares faces with 8 Ba, and corners with 6 Ru. Through its 6 O, Mn2 shares faces with 7 Ba and 1 Ru, and corners with 3 Ba and 3 Ru. Through its 6 O, Ru1 shares faces with 8 Ba, and corners with 6 Mn. Through its 6 O, Ru2 shares faces with 7 Ba and 1 Mn, and corners with 3 Ba and 3 Mn.", "Started from a learned potential's guess instead, DFT relaxes the crystal into another form, with space group Cm and 13.45 Å³ per atom, which is 5 meV per atom lower, and which the energy above the hull doesn't count. That form is ferrimagnetic, with moments of up to 4.01 μB within atomic spheres.", "Neighbours in that form: Ba1, Ba3, Ba5 and Ba6 have 12 O at 2.79 to 3.01 Å. Ba2 and Ba4 have 12 O at 2.80 to 3.10 Å [BaO₁₂ cuboctahedron]. Mn1 has 6 O at 1.88 to 2.08 Å [MnO₆ octahedron, uneven bonds, angles 79 to 95°]. Mn2 has 6 O (3 at 2.08, 1 at 2.11 and 2 at 2.14 Å) [MnO₆ octahedron]. Mn3 has 6 O at 1.89 to 1.97 Å [MnO₆ octahedron, angles 83 to 95°]. Ru1, Ru2 and Ru3 have 6 O at 1.89 to 2.05 Å [RuO₆ octahedron, angles 77 to 96°]. O1, O2, O3, O4, O5, O7, O9, O10, O11 and O12 have 1 Mn at 1.88 to 2.08 Å, 1 Ru at 1.90 to 2.05 Å (Mn–O–Ru 82 to 180°) and 4 Ba at 2.79 to 3.09 Å. O6 and O8 have 1 Ru at 1.89 Å, 1 Mn at 2.11 to 2.14 Å (Ru–O–Mn 172 to 176°) and 4 Ba at 2.83 to 3.10 Å. The shortest Mn–Ru distance is 2.65 Å, Ba–Mn 3.41 Å, Ba–Ru 3.43 Å and Ba–Ba 3.93 Å.", "The other values and the later notes are of the crystal, and not of that form.", "Occupations of the d shells' natural orbitals, out of 1 for each spin, with U = 1.7 eV on Mn: Mn1, majority 0.99 × 3, 0.97, 0.44 and minority 0.24, 0.14, 0.12, 0.09 × 2; Mn2, majority 0.99 × 3, 0.94, 0.47 and minority 0.24, 0.17, 0.11, 0.10, 0.08.", "The electrons with a U may settle in several states, and this is the lowest that a search found in this cell.", "The band gap is indirect, from the zone-boundary point k = (1, 0, −0.5) to the zone-boundary point k = (0, 0, 0.5). Both edges of the gap belong to the majority spin. The least direct gap within one spin lies at Γ. Here k is in the reciprocal axes of the conventional cell.", "The crystal has moments on Ru, which has no U, and in our tests on such compounds the gap in r²SCAN+U was typically a third of HSE06's."]}, "run_times": {"relaxation_and_ground_state": ["The learned potential PET-OMat, first guess at the structure, which DFT may not use (30 atoms): 12 s on 4 vCPUs (AMD EPYC).", "r²SCAN+U single point, 156 runs (spin-polarised): from 11 s (30 atoms, 24 k-points) to 67 s (60 atoms, 60 k-points) on 16 vCPUs, summing to 69 min.", "r²SCAN+U single point, 4 runs (30 atoms, 16 k-points, spin-polarised, light settings): 17 to 32 s each on 4 vCPUs (AMD EPYC), summing to 88 s.", "r²SCAN+U search for the lowest filling of the orbitals, 5 runs (30 atoms, 9 k-points, spin-polarised, light settings): 30 s to 4.2 min each on 4 vCPUs (AMD EPYC), summing to 9.6 min.", "r²SCAN+U relaxation, 33 runs (spin-polarised): from 42 s (30 atoms, 50 k-points, 5 steps) to 4.7 min (30 atoms, 120 k-points, 12 steps) on 16 vCPUs (AMD EPYC), summing to 68 min.", "r²SCAN+U single point with band energies, 2 runs (30 atoms, 120 k-points, spin-polarised): 43 s (bands at 35 k-points) and 86 s (bands at 104 k-points) on 16 vCPUs (AMD EPYC).", "Together these used 38 vCPU-hours."]}}